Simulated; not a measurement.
{"formula": "CsLiB2Cl8", "space_group": "R-3", "property": "relaxed structure and formation energy", "method": {"name": "r²SCAN+rVV10", "program": "dft"}, "notes": ["The hull is built from a list of measured and predicted phases of these elements, in the same method. Most of those were relaxed by a learned potential and then loosely by DFT, which in a few left the potential's cell as it was.", "A label such as Cl1 counts that element's sites, in the structure's order.", "The formation energy is relative to bcc Cs, bcc Li, α-rhombohedral B and Cl₂ molecules.", "Our list of phases has no other structure of this formula, so none was compared.", "The gap of a halide in r²SCAN+rVV10 is typically 25 to 35% too narrow, by our tests."], "values": {"formation_energy_eV_per_atom": -1.556, "energy_above_hull_meV_per_atom": 16, "cohesive_energy_eV_per_atom": 3.68, "band_gap_eV": 6.68, "gap_is_direct": false, "least_direct_gap_eV": 6.71, "density_g_per_cm3": 2.66, "volume_Å3_per_atom": 23.19, "magnetic_order": "none", "dimensions_of_bonding": 3, "is_polar": false, "nearest_neighbours_Å": {"B–Cl": 1.86, "Li–Cl": 2.61, "Cs–Cl": 3.51}, "neighbours": {"Cs": "12 Cl (6 at 3.51 and 6 at 3.61 Å) [CsCl₁₂ cuboctahedron]", "Li": "6 Cl at 2.61 Å [LiCl₆ octahedron]", "B": "4 Cl at 1.86 Å", "Cl1": "1 B at 1.86 Å and 3 Cs at 3.51 Å", "Cl2": "1 B at 1.86 Å, 1 Li at 2.61 Å and 1 Cs at 3.61 Å"}, "lowest_mixture_of_other_formulas": [{"formula": "CsBCl4", "space_group": "Pnma", "share_of_atoms": 0.5, "formation_energy_eV_per_atom": -1.653, "structure_is_by_analogy": true}, {"formula": "BCl3", "space_group": "P6_3/m", "share_of_atoms": 0.333, "formation_energy_eV_per_atom": -1.172, "structure_is_from": "the Materials Project"}, {"formula": "LiCl", "space_group": "Fm-3m", "share_of_atoms": 0.167, "formation_energy_eV_per_atom": -2.126, "structure_is_from": "the Materials Project"}], "energy_above_that_mixture_meV_per_atom": 16}, "structure": {"cell": {"a": 6.03, "c": 26.511}, "sites": [["Cs", "3a", 0, 0, 0], ["Li", "3b", 0, 0, 0.5], ["B", "6c", 0, 0, 0.2466], ["Cl", "6c", 0, 0, 0.3167], ["Cl", "18f", 0.0044, 0.2954, 0.2242]], "relaxed_in": "r²SCAN+rVV10", "before_relaxation": {"source": "a calculated one from the Alexandria database", "space_group": "R-3", "cell": {"a": 6.147, "c": 28.981}, "sites": [["Cs", "3a", 0, 0, 0], ["Li", "3b", 0, 0, 0.5], ["B", "6c", 0, 0, 0.242], ["Cl", "6c", 0, 0, 0.3067], ["Cl", "18f", 0.0062, 0.2913, 0.2219]]}}, "notes_on_the_results": {"notes": ["DFT reaches this structure both by itself and after a learned potential has taken the relaxation's first steps. No distortion of lower symmetry was looked for, except any that an order of spins or orbitals brings, so the crystal may be unstable against one.", "Through its 6 Cl, Li shares corners with 6 B. Through its 4 Cl, B shares corners with 3 Li. That count leaves out Cs.", "No moments survive from a start with parallel spins.", "The band gap is indirect, from Γ to a point near k = (0.62, −0.25, 0.27). The least direct gap lies at a point near k = (0.67, −0.38, 0.33). Here k is in the reciprocal axes of the conventional cell."], "on_the_method": {"known_error": "On compounds with a large volume per atom in our tests, it missed measured formation enthalpies by 0.06 eV per atom and volumes by 1.7% on average. Its competing phases and elements may have used any of our builds. Put on one zero, their energies agreed within 0.13 meV per atom in nine of ten, but about one magnetic run in fifty ended in another state."}}, "run_times": {"relaxation_and_ground_state": ["The learned potential PET-MAD, first guess at the structure, which DFT may not use (12 atoms): 10 s on 4 vCPUs (Intel Xeon).", "r²SCAN+rVV10 single point, 2 runs (12 atoms, 32 k-points, spin-polarised): 11 to 13 s each on 4 vCPUs (Intel Xeon).", "r²SCAN+rVV10 single point (12 atoms, 196 k-points): 8 s on 16 vCPUs (Intel Xeon).", "r²SCAN+rVV10 relaxation (12 atoms, 32 k-points, 6 steps): 6 s on 16 vCPUs (Intel Xeon).", "r²SCAN+rVV10 relaxation, 2 runs (12 atoms, 25 k-points): 8 s (2 steps) and 12 s (7 steps) on 4 vCPUs (Intel Xeon).", "r²SCAN+rVV10 single point with band energies (12 atoms, 32 k-points, bands at 51 k-points): 9 s on 16 vCPUs (Intel Xeon).", "r²SCAN+rVV10 single point with band energies, 4 runs (12 atoms, 32 k-points): from 9 s (bands at 30 k-points) to 17 s (bands at 36 k-points) on 4 vCPUs (Intel Xeon), summing to 50 s.", "Together these used 13 vCPU-minutes."]}}